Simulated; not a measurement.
{"material": "amorphous Zr₇₈Si₂₂", "nominal_atomic_percent": {"Si": 22.0, "Zr": 78.0}, "how_its_cells_were_made": "The learned potential PET-MAD-S 1.6 cooled 6 melts of about 100 atoms (starting temperature 2200 to 2700 K) at 24 to 30 K/ps, with its pressure corrected to DFT's, to 45% of their starting temperature, and then to 300 K in a few ps. VASP, in r²SCAN at one k-point, without spin, then relaxed each glass's atoms and volume at 0 K. So fast a quench leaves more disorder than a real glass has, and the composition may really crystallise or unmix.", "cell": "Number 1 of 6. One cell's values scatter about the glass's.", "atoms_in_the_cell": {"Si": 22, "Zr": 78}, "structure": {"method": "A learned potential's quench, relaxed in r²SCAN by VASP.", "cubic_cell_side_angstrom": 12.826, "positions_angstrom": {"Si": [[5.32, 6.59, 0.3], [9.72, 5.53, 2.85], [11.63, 6.42, 7.26], [7.42, 2.26, 2.49], [6.4, 11.7, 3.72], [12.22, 2.24, 10.6], [5.05, 8.33, 7.41], [1.15, 3.31, 1.17], [2.34, 6.9, 11.22], [11.55, 9.85, 0.67], [6.54, 11.77, 0.71], [5.49, 8.36, 2.17], [3.95, 11.4, 9.6], [3.5, 4.75, 5.13], [5.17, 1.28, 6.86], [1.03, 10.81, 12.47], [8.72, 4.64, 9.34], [2.53, 10.01, 4.6], [0.44, 11.14, 8.7], [11.72, 0.45, 2.51], [9.53, 12.03, 10.4], [5.58, 1.11, 12.21]], "Zr": [[11.14, 7.84, 2.66], [3.37, 8.72, 0.18], [4.94, 8.82, 10.08], [4.2, 3.95, 7.74], [4.16, 12.39, 4.99], [7.8, 4.36, 4.22], [0.22, 8.56, 8.02], [1.12, 5.01, 6.71], [3.22, 2.4, 12.37], [9.75, 2.58, 6.52], [6.38, 6.17, 8.87], [8.8, 4.06, 0.75], [10.03, 7.69, 12.47], [10.75, 0.13, 5.24], [0.09, 2.67, 3.62], [3.84, 11.75, 12.3], [11.94, 5.15, 1.39], [1.36, 0.15, 10.73], [2.56, 2.29, 5.66], [3.22, 2.96, 2.76], [11.4, 4.04, 8.56], [7.07, 3.2, 7.63], [5.79, 3.85, 0.88], [8.2, 7.41, 4.37], [6.48, 9.19, 12.58], [12.72, 6.62, 9.99], [11.48, 0.38, 8.77], [11.3, 5.15, 4.92], [11.47, 2.38, 0.46], [7.54, 6.22, 11.44], [0.98, 4.38, 11.45], [8.22, 0.2, 8.05], [4.27, 5.01, 10.83], [8.24, 1.14, 12.79], [3.01, 6.83, 8.58], [1.96, 9.48, 10.34], [10.04, 2.69, 3.29], [2.46, 0.04, 7.67], [8.25, 9.29, 10.25], [9.46, 2.07, 10.2], [8.85, 12.7, 2.47], [8.39, 10.93, 5.38], [0.98, 10.37, 2.32], [4.57, 1.25, 9.59], [4.96, 5.88, 3.14], [12.75, 1.97, 6.57], [2.86, 9.95, 7.35], [5.1, 0.79, 2.11], [0.47, 7.86, 0.17], [1.38, 5.38, 3.52], [10.55, 8.51, 5.8], [10.65, 4.8, 11.34], [1.7, 2.84, 8.97], [7.72, 8.64, 7.22], [2.86, 5.45, 0.75], [9.03, 10.79, 0.02], [5.42, 2.95, 4.57], [7.72, 6.78, 1.56], [0.38, 7.85, 4.97], [5.91, 6.02, 6.02], [9.91, 7.32, 9.26], [10.91, 10.72, 3.21], [1.1, 12.73, 4.31], [4.21, 10.74, 2.35], [10.24, 10.5, 7.97], [6.77, 3.2, 10.85], [7.48, 1.04, 5.09], [11.65, 10.02, 10.71], [1.5, 0.45, 1.29], [11.45, 12.51, 12.54], [2.6, 7.96, 2.7], [3.09, 7.35, 5.65], [12.71, 10.81, 5.99], [8.9, 5.78, 6.82], [7.87, 9.72, 2.55], [5.41, 9.26, 4.84], [6.66, 11.86, 10.62], [5.78, 11.31, 7.52]]}}, "density": {"method": "The volume that VASP's r²SCAN gave after the learned potential's quench.", "known_error": "Against 31 measured amorphous metals it was 3% high on average, and its root-mean-square error in a change was 9%.", "g_per_cm3": 6.09}, "resistivity": {"method": "Calculated by the Kubo–Greenwood formula, in r²SCAN without spin, by our plane-wave PAW DFT code, at 500 eV on a shifted 3×3×3 mesh. The formula's delta function is broadened to a half-width of 0.1 eV at 1/e of its height. The conductivity is averaged over the axes. The structure is VASP's relaxed one, with no thermal motion, so the temperature enters only by the Fermi function. Spin–orbit coupling, localisation beyond the cell, and a real sample's impurities, voids and surfaces are left out.", "known_error": "It narrowly missed our bar on 93 measured amorphous metals with under 40% of Mn, Fe and Co. It was about 10% low on average, and the root-mean-square error of the logarithm was 26% (32% among films), against 53% for one constant. By a split made afterwards, the 71 that are based on transition metals give 21% against 28%, with 83% of clearly different pairs in the right order, where our bar is 85%. All ten that measure over 300 µΩ cm came out at 0.4 to 0.7 of that. Only one of the 93 held nitrogen, and none was a boride or phosphide of an early transition metal.", "cautions": ["Some of these results are doubtful; see the notes after them."], "at_300_k_microohm_cm": 177.0, "at_other_broadenings_microohm_cm": {"0.05 eV": 174.0, "0.2 eV": 174.0, "0.4 eV": 165.0}, "notes_on_the_results": {"cautions": ["In this cell, the program found no broadening at which the conductivity is level at 300 K.", "Among the checked alloys that were calculated at 100 to 200 µΩ cm, one constant did as well as this method (22%), so a small difference from another such alloy may not be real."]}}, "density_of_states": {"method": "Our sums over the same levels, in r²SCAN without spin, by our plane-wave PAW DFT code, each broadened by exp(−x²/s²) with s = 0.15 eV, and counting both spins.", "known_error": "It wasn't checked against measurements. A measured Sommerfeld coefficient is larger than the bare one, by the electrons' coupling to vibrations and spins.", "at_the_fermi_level_per_ev_and_atom": 0.93}, "run_times": ["r²SCAN ground state and Kubo–Greenwood sums in our DFT code (100 atoms): 302 s on 16 vCPUs (AMD EPYC)."]}